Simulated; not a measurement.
{"formula": "CaLu2O4", "space_group": "Cmcm", "property": "relaxed structure and formation energy", "method": {"name": "r²SCAN", "program": "dft", "known_error": "On oxides and halides in our tests, it missed measured formation enthalpies by 0.07 eV per atom and volumes by 1% on average. Its competing phases and elements may have used any of our builds. Put on one zero, their energies agreed within 0.13 meV per atom in nine of ten, but about one magnetic run in fifty ended in another state."}, "notes": ["The hull is built from a list of measured and predicted phases of these elements, in the same method. Most of those were relaxed by a learned potential and then loosely by DFT, which in a few left the potential's cell as it was.", "A label such as O1 counts that element's sites, in the structure's order.", "The formation energy is relative to fcc Ca, hcp Lu (ferromagnetic in r²SCAN, unlike the real metal; the moments lower that metal by about 25 meV per Lu atom) and O₂ molecules.", "The gap in r²SCAN is typically 20 to 30% too narrow, by our tests."], "structure": {"cell": {"a": 3.231, "b": 10.742, "c": 10.746}, "sites": [["Ca", "4c", 0, 0.1129, 0.25], ["Lu", "8f", 0, 0.3675, 0.074], ["O", "4a", 0, 0, 0], ["O", "4c", 0, 0.4622, 0.25], ["O", "8f", 0, 0.267, 0.6127]], "relaxed_in": "r²SCAN", "before_relaxation": {"source": "a guess, made by putting other elements into a known structure and scaling its cell", "space_group": "Cmcm", "cell": {"a": 3.268, "b": 10.798, "c": 10.875}, "sites": [["Ca", "4c", 0, 0.1107, 0.25], ["Lu", "8f", 0, 0.366, 0.0717], ["O", "4a", 0, 0, 0], ["O", "4c", 0, 0.4461, 0.25], ["O", "8f", 0, 0.2638, 0.6068]]}}, "values": {"formation_energy_eV_per_atom": -3.633, "energy_above_hull_meV_per_atom": 44, "cohesive_energy_eV_per_atom": 6.79, "band_gap_eV": 3.48, "gap_is_direct": false, "least_direct_gap_eV": 3.69, "density_g_per_cm3": 8.08, "volume_Å3_per_atom": 13.32, "magnetic_order": "none", "dimensions_of_bonding": 3, "is_polar": false, "nearest_neighbours_Å": {"Lu–O": 2.15, "Ca–O": 2.29}, "neighbours": {"Ca": "8 O (2 at 2.29, 4 at 2.54 and 2 at 2.95 Å)", "Lu": "6 O at 2.15 to 2.30 Å [LuO₆ octahedron, angles 82 to 98°]", "O1": "4 Lu at 2.30 Å and 2 Ca at 2.95 Å", "O2": "2 Lu at 2.15 Å and 2 Ca at 2.29 Å", "O3": "3 Lu (2 at 2.21 and 1 at 2.28 Å) and 2 Ca at 2.54 Å"}, "shortest_distances_of_other_pairs_Å": {"Ca–Ca": 3.23, "Lu–Lu": 3.23, "Ca–Lu": 3.33}, "lowest_mixture_of_other_formulas": [{"formula": "Lu2O3", "space_group": "Ia-3", "share_of_atoms": 0.714, "formation_energy_eV_per_atom": -3.86, "structure_is_from": "the Materials Project"}, {"formula": "CaO", "space_group": "Fm-3m", "share_of_atoms": 0.286, "formation_energy_eV_per_atom": -3.219, "structure_is_from": "the Materials Project"}], "energy_above_that_mixture_meV_per_atom": 44}, "measured": ["Measured on CaLu2O4 (CaFe2O4 type, Pnma): density 8.09 g/cm³ (single crystal, X-ray diffraction).", "Measured on CaLu2O4 (Pnma): volume 13.29 Å³/atom (diffraction)."], "notes_on_the_results": {"notes": ["DFT reaches this structure both by itself and after a learned potential has taken the relaxation's first steps. No distortion of lower symmetry was looked for, except any that an order of spins or orbitals brings, so the crystal may be unstable against one.", "Through its 8 O, Ca shares faces with 2 Ca, edges with 10 Lu, and corners with 2 Ca and 4 Lu. Through its 6 O, Lu shares edges with 5 Ca and 5 Lu, and corners with 2 Ca and 3 Lu (Lu–O–Lu 123 to 180°).", "Another structure of this formula, a measured one (COD 2002246) in space group Pnma, lies 12 meV per atom below the crystal. That structure has a formation energy of −3.645 eV per atom and 13.1 Å³ per atom, and is listed with 28 atoms in its primitive cell. On its own mesh of k-points, that structure's gap is 4.0 eV in r²SCAN.", "The relaxed crystal is itself among the listed phases, one built by analogy.", "No moments survive from a start with parallel spins.", "The band gap is indirect, from Γ to the zone-boundary point k = (0, 1, 0). The least direct gap lies at a point near k = (0, 0.89, 0). Here k is in the reciprocal axes of the conventional cell."]}, "run_times": {"relaxation_and_ground_state": ["The learned potential PET-MAD, first guess at the structure, which DFT may not use (14 atoms): 13 s on 4 vCPUs (AMD EPYC).", "r²SCAN single point, 3 runs (14 atoms): from 20 s (80 k-points, spin-polarised) to 25 s (192 k-points) on 4 vCPUs (AMD EPYC), summing to 68 s.", "r²SCAN relaxation, 2 runs (14 atoms, 5 steps): 17 s (40 k-points) and 21 s (80 k-points) on 4 vCPUs (AMD EPYC).", "r²SCAN single point with band energies (14 atoms, 80 k-points, bands at 84 k-points): 11 s on 16 vCPUs (AMD EPYC).", "r²SCAN single point with band energies (14 atoms, 80 k-points, bands at 8 k-points): 16 s on 4 vCPUs (AMD EPYC).", "Together these used 12 vCPU-minutes."]}}